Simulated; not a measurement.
{"formula": "Ba2PdP", "space_group": "P2_1/m", "property": "optical response and colour of a metal", "method": {"name": "r²SCAN+rVV10", "program": "dft", "known_error": "In our tests on 21 metals, its reflectance near 633 nm missed the measured one by 4 percentage points in the median, but by 19 to 28 in copper, TiN and AuAl₂, and in an earlier test by 38 in VN."}, "notes": ["The spectrum is that of independent particles, without local fields or spin–orbit coupling. The free electrons' damping isn't calculated, but taken as 0.1 eV. The transitions between bands are smeared by 0.1 eV, and their lifetimes, which would smooth peaks and dips, are left out.", "A reflectance is a flat surface's at normal incidence, and the colour is that of its mirror reflection in daylight. They and ε are means over polarisations. The film is free-standing and has that mean ε, and the sunlight is AM1.5G. The sphere is far smaller than the wavelength, and a value for a range is a mean over photon energy.", "The lowest plasmon is taken as the first energy at which ε₁ rises through zero with an ε₂ under 2, or under 5 if that zero is sharp. The strongest peak of energy loss can lie far higher. Over 8 eV ε₁ often grazes zero, so the plasmon can be many eV wide, and another zero could have counted. Its energy hasn't been tested against measurement."], "values": {"unscreened_plasma_energy_of_free_electrons_eV": 2.08, "least_unscreened_plasma_energy_over_polarisations_eV": 1.15, "polarisation_of_plasmon_and_onset": "in the direction in which the crystal conducts best", "lowest_plasmon_eV": 9.45, "interband_onset_eV": null, "reflectance_percent": {"450 nm": 37, "550 nm": 35, "633 nm": 39, "650 nm": 39}, "permittivity_at_633_nm": {"ε1": 7.1, "ε2": 12}, "interband_ε2": {"0.5 eV": 14, "0.75 eV": 12, "1 eV": 8.6, "1.25 eV": 7.0, "1.5 eV": 7.4, "2 eV": 11, "3 eV": 9.2, "5 eV": 6.1}, "colour_CIELAB": {"L*": 66, "a*": 5, "b*": -1, "C*": 5}, "sunlight_absorbed_by_an_opaque_piece_percent": 63, "daylight_through_a_10_nm_film_percent": 41, "width_of_hyperbolic_range_eV": 0.0, "absorption_of_a_small_sphere_in_water_um2_per_um3": {"400 to 700 nm": 15, "700 to 1350 nm": 6.5}, "mean_interband_ε2_from_800_to_2500_nm": 9.5}, "structure": {"cell": {"a": 6.246, "b": 4.536, "c": 8.859, "beta": 107.85}, "sites": [["Ba", "2e", 0.2076, 0.25, 0.4172], ["Ba", "2e", 0.7105, 0.25, 0.9366], ["Pd", "2e", 0.2047, 0.25, 0.765], ["P", "2e", 0.6606, 0.25, 0.2866]], "relaxed_in": "r²SCAN+rVV10", "starting_structure": "a calculated one from the Alexandria database"}, "ground_state": {"method": "r²SCAN+rVV10", "program": "dft", "energy_above_hull_meV_per_atom": 138, "magnetic_order": "none"}, "notes_on_the_results": {"notes": ["The free electrons' plasma energy is 2.08 eV (2.9 along b, 1.7 at 53° from c and 1.1 at 35° from a). The plasmon is given for light polarised in the direction in which the crystal conducts best. That polarisation's ε₁ first rises through zero at 1.08 eV, but with an ε₂ of 7.8 that is too damped to count as a plasmon. The lowest zero that is sharp, or has little loss, is the plasmon at 9.45 eV.", "Up to 8 eV, the mean ε₂ of the transitions between bands has a local peak of 12 at 2.0 eV. For light polarised in the direction in which the crystal conducts best, the ε₂ of the transitions between bands is already over 1 at 0.3 eV, the lowest energy that is looked at, so no onset is given. A clear window, in which it stays under 1 just above the plasmon, is looked for only where the plasmon lies under 5 eV.", "At 633 nm, depending on the polarisation, the reflectance runs from 34 to 43%, a contrast of 9 points.", "The absorption of a small sphere of it in water has no strong, clear peak between 0.5 and 5 eV, but rises to 69 μm² per μm³ by 5 eV. The sphere's plasmon needs ε₁ near −3.5 and a small ε₂.", "From 6.01 eV to 7.30 eV, ε₁ is negative for one polarisation and positive for another, and that is the widest of several such stretches. But to count as hyperbolic it has to be larger in size than ε₂ in both, and no such range is 0.05 eV wide. Within that stretch it comes nearest at 6.79 eV, where ε is −0.73 + 3.2i along b and 0.75 + 3.3i at 45° from c."]}, "run_times": {"this_property": ["r²SCAN+rVV10 single point with independent-particle optics (8 atoms, 240 k-points, 120-point k-mesh for the optics, 139 bands, k·p interpolation between the k-points): 33 s on 16 vCPUs (AMD EPYC)."]}}